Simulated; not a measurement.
{"formula": "Ca3B2N4", "space_group": "C2/m", "property": "effective masses", "method": {"name": "r²SCAN without spin–orbit coupling or phonons, as the bare bands' conductivity masses, averaged over each edge's carriers at 300 K", "program": "The DFT code and BoltzTraP2 26.3.1", "known_error": "In our tests against HSE06 with spin–orbit coupling, r²SCAN's mean masses were 8% off for the electrons of 12 semiconductors and 13% off for the holes of nine, which were mostly too light."}, "notes": ["A carrier's mass is the harmonic mean over directions.", "The distance to the next band is the least at one k-point, among the states within 0.1 eV of the edge.", "Coordinates of k are in the reciprocal axes of the conventional cell.", "The remaining notes are on the crystal's structure and ground state.", "The gap in r²SCAN is typically 20 to 30% too narrow, by our tests."], "caution": "The crystal's structure or ground state is in some doubt; see the notes after the results.", "structure": {"cell": {"a": 11.2, "b": 3.624, "c": 8.058, "beta": 130.3}, "sites": [["Ca", "2a", 0, 0, 0], ["Ca", "4i", 0.3951, 0, 0.5615], ["B", "4i", 0.1906, 0, 0.7713], ["N", "4i", 0.0674, 0, 0.761], ["N", "4i", 0.2961, 0, 0.74]], "relaxed_in": "r²SCAN", "starting_structure": "a calculated one from the Alexandria database"}, "values": {"electron_mass_mₑ": 1.1, "electron_masses_by_direction_mₑ": {"at 7° from c": 0.7, "along b": 1.2, "at 7° from the normal to the bc plane": 1.8}, "electron_density_of_states_mass_mₑ": 2.0, "effective_density_of_conduction_states_at_300_K_per_cm3": 6.9e+19, "conduction_bottom_at": "zone-boundary point k = (0.5, 0.5, 0)", "distance_to_the_next_conduction_band_eV": 0.57, "hole_mass_mₑ": 1.1, "hole_masses_by_direction_mₑ": {"along b": 0.62, "at 12° from the normal to the bc plane": 1.2, "at 12° from c": 4.0}, "hole_density_of_states_mass_mₑ": 1.3, "effective_density_of_valence_states_at_300_K_per_cm3": 3.8e+19, "valence_top_at": "zone-boundary point k = (1, 0, −0.5)", "distance_to_the_next_valence_band_eV": 0.33}, "ground_state": {"method": "r²SCAN", "program": "dft", "energy_above_hull_meV_per_atom": 90, "magnetic_order": "none"}, "notes_on_the_results": {"notes": ["The remaining notes are on the crystal's structure and ground state.", "The crystal lies 90 meV per atom above another structure of this formula, one from the Materials Project in space group Cmce."]}, "run_times": {"this_property": ["r²SCAN single point with band energies (9 atoms, 81 k-points, bands at 119 k-points): 12 s on 4 vCPUs (AMD EPYC).", "r²SCAN single point with band energies, 4 runs (9 atoms, 81 k-points): from 6 s (bands at 262 k-points) to 8 s (bands at 292 k-points) on 16 vCPUs, summing to 26 s.", "BoltzTraP2, band interpolation and Boltzmann transport (9 atoms, 4 bands, 633 irreducible k-points): 14 s on 4 vCPUs (AMD EPYC).", "Together these used 8.7 vCPU-minutes."]}}